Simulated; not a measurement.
{"formula": "Cs3Ca2NpSe6", "space_group": "C2/m", "property": "refractive index and optical absorption", "method": {"name": "r²SCAN+rVV10 by independent particles, moved to HSE06's gap, without excitons, local fields, phonons or spin–orbit coupling", "program": "dft", "known_error": "We have no test on magnets, and in our tests on 54 other crystals with direct gaps over 1.2 eV, it missed the refractive index measured below the gap by 3% on average."}, "notes": ["Spin–orbit coupling, which is left out, splits a partly filled f shell, and may change the gap and this spectrum markedly.", "The onsets share the error of HSE06's gap. We have no test on such magnets, and in our tests on four magnetic dioxides of actinides HSE06 missed the measured gap by 0.3 eV on average.", "The remaining notes are on the crystal's structure and ground state.", "A partly filled 5f shell has several states in r²SCAN, and a calculation can end in one that is up to 0.1 eV per atom above the lowest, with another gap and another ranking of the magnetic orders.", "The ground state's moments on neptunium are the spins alone, without the orbital moments that spin–orbit coupling brings. The real moments on neptunium, and their order, may be quite different, or they may vanish.", "r²SCAN puts the filled 5f levels of neptunium too high and the empty ones too low, so the real gap may be much wider than r²SCAN's.", "r²SCAN+rVV10 can choose the wrong magnetic order, or give one to a crystal that really has none."], "caution": "Some of these results are doubtful; see the notes after them.", "values": {"refractive_index_at_long_wavelengths": 2.32, "electronic_permittivity": 5.37, "refractive_index_at_589_nm": 2.93, "refractive_index_at_589_nm_by_polarisation": {"nearly perpendicular to the ab plane": 2.48, "along b": 2.95, "at 9° from a": 3.29}, "birefringence_at_long_wavelengths": 0.1, "birefringence_at_589_nm": 0.806, "abbe_number": null, "onset_of_direct_absorption_at_1_per_μm_eV": 1.84, "onset_above_band_gap_eV": 0.34, "onset_of_direct_absorption_at_10_per_μm_eV": 2.13, "direct_absorption_at_589_nm_per_μm": 6.0, "efficiency_of_an_ideal_solar_cell_0.5_μm_thick_by_direct_absorption_percent": 21.3}, "structure": {"cell": {"a": 7.378, "b": 12.761, "c": 8.66, "beta": 106.39}, "sites": [["Cs", "2a", 0, 0, 0], ["Cs", "4g", 0, 0.3255, 0], ["Ca", "4h", 0, 0.1658, 0.5], ["Np", "2d", 0, 0.5, 0.5], ["Se", "4i", 0.2523, 0, 0.6908], ["Se", "8j", 0.2182, 0.3439, 0.6864]], "relaxed_in": "r²SCAN+rVV10", "starting_structure": "a calculated one from the Alexandria database"}, "ground_state": {"method": "r²SCAN+rVV10", "program": "dft", "energy_above_hull_meV_per_atom": 37, "magnetic_order": "antiferromagnetic"}, "notes_on_the_results": {"notes": ["Every transition is moved up by 0.84 eV, which makes the least direct gap 1.57 eV, as in HSE06. The band gap in HSE06 is 1.49 eV, and without phonons nothing is absorbed between the two.", "The transition across r²SCAN+rVV10's least direct gap is forbidden or nearly so: its Kane energy 2|p|²/m is under 0.01 eV. The first transition at that point whose mean Kane energy is 1 eV or more lies 2.75 eV higher.", "Some polarisation reaches 1 per μm at 1.82 eV, and at 2.02 eV all of them do, a spread of 0.20 eV. The first polarisation lies perpendicular to the ab plane and the last at 32° from c, 49° apart. In between, the strongest absorption falls back to 1.5 per μm, at 1.94 eV.", "Up to 9 eV, the mean ε₂, smoothed by 0.1 eV, has peaks of 3.0 at 2.4 eV, 3.3 at 3.2 eV, 3.9 at 5.7 eV and 6.6 at 8.1 eV.", "Light of 589 nm lies above the direct gap, so the index there is the real part of a complex one, which we haven't tested and which can change fast with the wavelength. The mean index doesn't rise from 656 nm to 486, where it is 2.62 and 2.23, so it has no Abbe number.", "Sunlight (AM1.5G) offers 29.2 mA/cm² above the band gap of 1.49 eV, of which a film 500 nm thick on a mirror, with no reflection at its front, absorbs 19.5 by direct transitions. With only the radiative loss of a perfect absorber with that gap, a film's efficiency would be 21.3%. That is as uncertain as the absorption near the edge.", "The shift exceeds the gap that it corrects, so the strength of the absorption near the edge is uncertain. Where that absorption is strong, the index is uncertain too, even at long wavelengths. In a magnet one shift for all transitions is crude, and those within an ion's own shell, which colour many such crystals, are missing. With Np, spin–orbit coupling could lower the edge by anything from almost nothing to about 1.2 eV, and no value from this spectrum is corrected for that. If p, d or f levels of Np form a band edge, spin–orbit coupling mixes them, which can brighten a weak or forbidden transition, though not one that parity forbids, and can shrink the spread between polarisations. r²SCAN+rVV10 misplaces the f levels of Np, so the transitions from or to them are unreliable."]}, "run_times": {"this_property": ["HSE06 single point with band energies, 2 runs (24 atoms, 12 k-points, bands at 6 k-points, spin-polarised): 17 to 42 min each on 32 vCPUs.", "PBEsol+U single point, 2 runs (24 atoms, 4 k-points, spin-polarised): 71 to 77 s each on 4 vCPUs (Intel Xeon).", "PBEsol+U search for the lowest filling of the orbitals (24 atoms, 4 k-points, spin-polarised, light settings): 11 min on 4 vCPUs (Intel Xeon).", "r²SCAN+rVV10 single point with independent-particle optics, 2 runs (24 atoms, 60 k-points, spin-polarised): 4.0 min (1 k-point for the optics, 83 empty bands) and 1.9 h (179 empty bands, k·p interpolation between the k-points) on 16 vCPUs (Intel Xeon).", "Together these used 65 vCPU-hours."]}}